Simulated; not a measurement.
{"formula": "Cs2Gd2Se3S", "space_group": "P3m1", "property": "magnetic ordering temperature, exchange couplings and magnons", "method": {"name": "r²SCAN+rVV10 fit to collinear orders' energies, with a classical Monte Carlo", "program": "The DFT code and UppASD 6.0.2", "known_error": "Our tests had too few crystals with such spins to give its error."}, "notes": ["These values belong to the calculated collinear order, which may well not be the real one, and another order would have others.", "The couplings are from the energies of collinear orders, with the relaxed crystal held. 16 runs were made, in cells of up to 32 atoms. The k-meshes have 8 to 36 points.", "The model leaves out anisotropy, which can hold a collinear order against a small gain.", "The Curie–Weiss temperature is much rougher than an ordering temperature, and can have the wrong sign where couplings compete.", "A coupling's neighbours are the number of such pairs that an atom of its first site has, on average.", "With the same couplings, quantum spins S would have mean-field and Curie–Weiss temperatures (S + 1)/S times as large as these classical ones.", "The model leaves out the spins' dipolar energy, which matters where they order at a few kelvin.", "An element's sites are numbered as they come in the structure.", "The remaining notes are on the crystal's structure and ground state.", "The gap in r²SCAN+rVV10 is typically 20 to 30% too narrow, by our tests.", "r²SCAN+rVV10 can choose the wrong magnetic order, or give one to a crystal that really has none."], "caution": "Some of these results are doubtful; see the notes after them.", "values": {"neel_temperature_K": null, "mean_field_temperature_K": null, "curie_weiss_temperature_K": -11, "model_keeps_the_order": false, "magnon_bandwidth_meV": null, "mean_spins_with_what_they_induce_μB": {"Gd1": 7.0, "Gd2": 7.0}, "chief_couplings": [{"pair": "Gd1–Gd1", "distance_Å": 4.21, "neighbours": 6, "spins": "67% opposed", "J_meV": -0.48}, {"pair": "Gd1–Gd1", "distance_Å": 8.43, "neighbours": 6, "spins": "parallel", "J_meV": -0.03}, {"pair": "Gd2–Gd2", "distance_Å": 4.21, "neighbours": 6, "spins": "67% opposed", "J_meV": -0.44}, {"pair": "Gd1–Gd2", "distance_Å": 8.11, "neighbours": 1, "spins": "opposed", "J_meV": -0.02}, {"pair": "Gd1–Gd2", "distance_Å": 8.36, "neighbours": 1, "spins": "opposed", "J_meV": -0.02}]}, "structure": {"cell": {"a": 4.215, "c": 16.47}, "sites": [["Cs", "1a", 0, 0, 0], ["Cs", "1b", "1/3", "2/3", 0.4928], ["Gd", "1c", "2/3", "1/3", 0.239], ["Gd", "1c", "2/3", "1/3", 0.7466], ["Se", "1a", 0, 0, 0.3358], ["Se", "1a", 0, 0, 0.6507], ["Se", "1b", "1/3", "2/3", 0.8429], ["S", "1b", "1/3", "2/3", 0.1527]], "relaxed_in": "r²SCAN+rVV10", "starting_structure": "a calculated one from the Open Quantum Materials Database"}, "ground_state": {"method": "r²SCAN+rVV10", "program": "dft", "energy_above_hull_meV_per_atom": 3, "magnetic_order": "antiferromagnetic"}, "notes_on_the_results": {"notes": ["They are fitted to E = −Σ J e·e over pairs of unit vectors, so a positive J favours parallel spins. There are 7 couplings, out to 8.4 Å, which take in those of longer bonds. Of the couplings, 2 are too small to tell from none, and taken as none. The fit has no separate term for one bond within that reach, at 8.43 Å, so its coupling is either missing or taken in by others. The model lacks a coupling between spins two steps apart along a row of neighbours, at 8.4 Å. The fit misses the energies by 0.01 meV per spin, where those energies span 1.9 meV per spin.", "All of one atom's couplings add up to: Gd1 +0.84, Gd2 +0.91 meV. In such a sum each counts as positive where it favours this order. In the model, parallel spins lie 1.9 meV per spin above this order, with the structure held.", "Cooled in UppASD, the model ends in a spiral or canted state, 0.29 meV per spin below this order. That gain is 39.9% of the cooled state's energy. In that state the Gd1–Gd1 pairs at 4.21 Å that are parallel in this order have a mean cosine of −0.50, and the Gd2–Gd2 pairs at 4.21 Å that are parallel in this order have a mean cosine of −0.50.", "In a classical Monte Carlo (UppASD) the cooled state orders at 2.3 K, against 6.0 K in mean field. Since that state isn't the collinear order that was calculated, neither of its temperatures is given as a value. In one direction its order has next to no stiffness, since its layers or chains are hardly coupled or since couplings cancel, and a lone layer or chain of such spins never quite orders. So the Monte Carlo's figure is only an estimate: the temperature at which the order spreads across the finite sample that was simulated, or across one of its layers. Whether and where the real crystal orders would depend on its anisotropy and on quantum fluctuations, which are left out."]}, "run_times": {"this_property": ["r²SCAN+rVV10 single point, 6 runs (spin-polarised): from 16 s (8 atoms, 36 k-points) to 60 s (16 atoms, 16 k-points) on 4 vCPUs (Intel Xeon), summing to 3.6 min.", "r²SCAN+rVV10 single point, 10 runs (32 atoms, spin-polarised): from 16 s (8 k-points) to 45 s (12 k-points) on 16 vCPUs, summing to 4.3 min.", "UppASD, classical Heisenberg Monte Carlo temperature scan with the model's ground state (4 spins and 22 couplings per cell, supercells of some thousands of spins): 39 s on 16 vCPUs (AMD EPYC).", "Together these used 93 vCPU-minutes."]}}